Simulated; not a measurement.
{"formula": "SrEr2S4", "space_group": "Pnma", "property": "large polarons", "method": {"name": "r²SCAN, by Fröhlich's model and Feynman's solution of it, from the band masses, the Born charges and the vibrations at Γ", "program": "our DFT code", "known_error": "In our tests on six simple semiconductors and halides, the electrons' coupling lay within 20% of the value that follows from measurements in five (listed by Devreese, arXiv:cond-mat/0004497) and was half of it in CuCl (whose measured phonon we took from memory), and holes, edges of d or f bands and compounds of Pb, Bi or Po weren't tested; none of those tests used our PAW files with 4f in the core."}, "notes": ["With 4f held in the core, the band edges are those of the other electrons, and the real crystal may have a 4f level between them.", "Masses are in electron masses, at the polar phonons' energy from each band edge, and α is the Fröhlich coupling. The model leaves out short-range forces, which can trap a carrier whatever its α.", "The remaining notes are on the crystal's structure and ground state.", "Er is calculated as trivalent, with its 4f electrons held in the core, so their moment and levels are left out. Its PAW file is pslibrary's, regenerated with an added f projector that was set by agreement with VASP.", "The gap in r²SCAN is usually too narrow, but the 4f levels that are left out, above all Pr's and Tb's, can really lie inside a wide gap, and make the real one narrower still."], "structure": {"cell": {"a": 11.975, "b": 3.95, "c": 14.222}, "sites": [["Sr", "4c", 0.2412, 0.25, 0.1627], ["Er", "4c", 0.0649, 0.25, 0.3895], ["Er", "4c", 0.0819, 0.25, 0.8999], ["S", "4c", 0.0867, 0.25, 0.5773], ["S", "4c", 0.2941, 0.25, 0.8288], ["S", "4c", 0.3722, 0.25, 0.5276], ["S", "4c", 0.475, 0.25, 0.2841]], "relaxed_in": "r²SCAN", "starting_structure": "a calculated one from the Materials Project"}, "values": {"electron_frohlich_coupling": 1.72, "electron_polaron_binding_meV": 62, "electron_polaron_mass_m_e": 0.72, "hole_frohlich_coupling": 2.44, "hole_polaron_binding_meV": 91, "hole_polaron_mass_m_e": 1.7, "mean_longitudinal_polar_phonon_meV": 35}, "ground_state": {"method": "r²SCAN", "program": "our DFT code", "energy_above_hull_meV_per_atom": 0, "magnetic_order_without_4f_moments": "none"}, "notes_on_the_results": {"notes": ["ε∞ is 5.48 and ε₀ is 15.2, and 1/ε∞ − 1/ε₀, as a mean over directions, is 0.117. The longitudinal polar modes that screen most lie between 29 and 43 meV.", "Electrons, at Γ: the conductivity mass is 0.50, and α uses ⟨√m⟩² = 0.54. Summed over the polar modes, α is 1.72, and with a mean phonon of 35 meV the length √(ħ/2mω) is 14.1 Å. The polaron is bound by 61.7 meV, and its mass is 0.72. By direction and band, the masses run from about 0.29 to 1.0 or more, so one mass stands for them only roughly.", "Holes, at Γ: the conductivity mass is 0.87, and α uses ⟨√m⟩² = 1.2. Summed over the polar modes, α is 2.44, and with a mean phonon of 36 meV the length √(ħ/2mω) is 9.6 Å. The polaron is bound by 90.8 meV, and its mass is 1.7. With the band's anisotropy, the coupling adds to the polaron's mass, to first order, as α = 3.31 would in a round band. By direction and band, the masses run from about 0.39 to 3.8 or more, so one mass stands for them only roughly.", "Each band within 0.12 eV of an edge is calculated out to 0.4 Å⁻¹ from it, and interpolated smoothly between the calculated directions. The conductivity mass is from the carriers' mean squared speed in those bands, by Boltzmann's weights. Their kT is set to two fifths of the phonons' energy, so that a parabolic band's current would be carried at that energy.", "For the coupling and the range of masses, a band is taken as a parabola in each direction, which understates α and the polaron's mass where it flattens further out. Where it doesn't reach the phonons' energy, the parabola is fitted where it comes nearest to that, and is rough. In the coupling, a split-off band counts by its Boltzmann factor at 300 K, or is left out if it's over 0.04 eV away and flat in some direction. A polaron's mass is the conductivity mass times the factor that Feynman's whole solution gives for the ellipsoid that best fits its band."]}, "run_times": {"this_property": ["Our DFT code, r²SCAN DFPT Γ-point phonons, permittivity and Born charges with their ground state (28 atoms, 24 k-points, 160-point k-mesh for the field's response in a reduced basis): 30 min on 16 vCPUs (Intel Xeon).", "Our DFT code, r²SCAN single point with band energies (28 atoms, 12 k-points, bands at 56 k-points): 44 s on 16 vCPUs (Intel Xeon).", "Together these used 8.1 vCPU-hours."]}}